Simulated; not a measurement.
{"formula": "Fe2P2O7", "space_group": "P2_1/c", "property": "electric field gradients and quadrupole couplings", "method": {"name": "r²SCAN+U (U = 2.5 eV on Fe)", "program": "dft", "known_error": "In our tests on 74 crystals, none a known magnet or with a U, 83 quadrupole couplings lay typically 10% from the measured ones, but small ones can be far off, and in four salts with nearly degenerate d orbitals Fe's Mössbauer splittings were mostly 1.6 to 3 times too large."}, "notes": ["The gradients are for atoms at rest. Vzz is the tensor's principal value of largest size. A coupling is the size of eQVzz/h, for the isotope's tabulated quadrupole moment Q (Stone, IAEA, INDC(NDS)-0833, 2021). A site's number counts its element's sites in the structure's order.", "The gradients are those of the magnetic state, whose order, uneven filling of the orbitals or slight distortion can give a site a gradient or an asymmetry that the structure's symmetry forbids. Where it makes a site's atoms differ, the largest is given. An NQR line leaves out the hyperfine field of that order, which would split it.", "The remaining notes are on the crystal's structure and ground state.", "In our tests on oxides, the gap in r²SCAN with a U missed measured ones by 0.5 eV on average, and was about as often too wide as too narrow.", "r²SCAN+U can choose the wrong magnetic order, or give one to a crystal that really has none."], "caution": "The crystal's structure or ground state is in some doubt; see the notes after the results.", "structure": {"cell": {"a": 7.116, "b": 8.516, "c": 9.009, "beta": 114.23}, "sites": [["Fe", "4e", 0.2052, 0.0578, 0.3257], ["Fe", "4e", 0.2653, 0.0696, 0.8898], ["P", "4e", 0.029, 0.7246, 0.9683], ["P", "4e", 0.4402, 0.7339, 0.2599], ["O", "4e", 0.0196, 0.0927, 0.6568], ["O", "4e", 0.0506, 0.6164, 0.3994], ["O", "4e", 0.1241, 0.2303, 0.4525], ["O", "4e", 0.2446, 0.6714, 0.1045], ["O", "4e", 0.3884, 0.2427, 0.2989], ["O", "4e", 0.3887, 0.6106, 0.8133], ["O", "4e", 0.4795, 0.6033, 0.3853]], "relaxed_in": "r²SCAN+U (U = 2.5 eV on Fe)", "starting_structure": "a measured one from the Crystallography Open Database"}, "values": {"sites": {"Fe1": {"Vzz_1e21_V_per_m2": 15.7, "asymmetry": 0.59}, "Fe2": {"Vzz_1e21_V_per_m2": 18.5, "asymmetry": 0.25}, "P1": {"Vzz_1e21_V_per_m2": 5.12, "asymmetry": 0.07}, "P2": {"Vzz_1e21_V_per_m2": 6.04, "asymmetry": 0.2}, "O1": {"Vzz_1e21_V_per_m2": 9.54, "asymmetry": 0.47, "Vzz_axis": "towards a neighbouring P", "isotope": "17O", "quadrupole_coupling_size_MHz": 5.9, "highest_NQR_line_MHz": 1.7}, "O2": {"Vzz_1e21_V_per_m2": 9.19, "asymmetry": 0.63, "Vzz_axis": "towards a neighbouring P", "isotope": "17O", "quadrupole_coupling_size_MHz": 5.69, "highest_NQR_line_MHz": 1.6}, "O3": {"Vzz_1e21_V_per_m2": 9.37, "asymmetry": 0.44, "Vzz_axis": "towards a neighbouring P", "isotope": "17O", "quadrupole_coupling_size_MHz": 5.8, "highest_NQR_line_MHz": 1.68}, "O4": {"Vzz_1e21_V_per_m2": 14.2, "asymmetry": 0.3, "Vzz_axis": "at 18° to its shortest bond (to P)", "isotope": "17O", "quadrupole_coupling_size_MHz": 8.76, "highest_NQR_line_MHz": 2.58}, "O5": {"Vzz_1e21_V_per_m2": 9.48, "asymmetry": 0.48, "Vzz_axis": "towards a neighbouring P", "isotope": "17O", "quadrupole_coupling_size_MHz": 5.87, "highest_NQR_line_MHz": 1.69}, "O6": {"Vzz_1e21_V_per_m2": 10.0, "asymmetry": 0.26, "Vzz_axis": "towards a neighbouring P", "isotope": "17O", "quadrupole_coupling_size_MHz": 6.21, "highest_NQR_line_MHz": 1.84}, "O7": {"Vzz_1e21_V_per_m2": 9.39, "asymmetry": 0.68, "Vzz_axis": "towards a neighbouring P", "isotope": "17O", "quadrupole_coupling_size_MHz": 5.81, "highest_NQR_line_MHz": 1.62}}}, "ground_state": {"method": "r²SCAN+U", "program": "dft", "energy_above_hull_meV_per_atom": 0, "magnetic_order": "antiferromagnetic"}, "notes_on_the_results": {"notes": ["By Löwdin's projections, O1's p orbital along the axis of Vzz holds 1.58 electrons, and the two across it 1.81 each on average; O4's p orbital along the axis of Vzz holds 1.48 electrons, and the two across it 1.82 each on average; O6's p orbital along the axis of Vzz holds 1.58 electrons, and the two across it 1.81 each on average. These counts move charge from anions to cations, so they compare only between sites with like neighbours, and to about 0.03 electron. In our tests such counts followed large changes of a gradient, but not always those of about 10%.", "The remaining notes are on the crystal's structure and ground state.", "The crystal's relaxation moved far from the starting structure.", "The electrons with a U may settle in several states, and this is the lowest that a search found in this cell."]}, "run_times": {"this_property": ["r²SCAN+U single point with electric field gradients (88 atoms, 48 k-points, spin-polarised): 3.9 min on 16 vCPUs (AMD EPYC).", "r²SCAN+U single point (88 atoms, 48 k-points, spin-polarised): 4.4 min on 16 vCPUs (AMD EPYC).", "Together these used 2.2 vCPU-hours."]}}